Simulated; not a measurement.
{"formula": "La3AgZn8", "space_group": "R3m", "property": "orbital make-up of the electronic states", "method": {"name": "r²SCAN, with Löwdin's projections of the states", "program": "our DFT code", "known_error": "In our tests on 61 crystals, our DFT code and VASP agreed within 0.05 eV on a centre and 1 point on a share nine times in ten, but another choice of orbitals often changes a share by 10 to 60% of itself, and typically moves a centre by 0.1 eV, or by 0.3 for an early metal's d and 0.7 for a metal's p."}, "notes": ["Our DFT code projects the states on free atoms' orbitals, made orthogonal by Löwdin's method, and our own script averages over energy, so counts and shares are approximate.", "A shell's centre is the mean energy of the middle 80% of its filled states, over all its element's atoms, and its marks are the means around their 10% and 90% points. Its count includes its share of the bonds, so a formally empty shell has one too.", "In our tests against measurement (in arXiv:1505.05245 and arXiv:2007.11150), r²SCAN put the d states of Zn and Cd 1.6 to 3.2 eV too high.", "Energies are from the Fermi level, and states are counted down to −12 eV, or −17 for La 5d and Zn 3d. A shell may have gaps between its marks, so its centre is a mean and needn't be a level. Weight in a distant band can pull a mark far out, and the centre too.", "Densities of states are of both spins, and are converged to about 5%, except beside narrow peaks and in dips. Those at the Fermi level are averaged over about 0.1 eV, so beside a steep edge they take in its tail.", "The d shell of La is wide enough to take in part of the neighbours' states, so its weight in the filled states and at the Fermi level can be too high.", "The f shell of La is empty in the free atom, so its count is mixed in from other states, and its weight in the filled states and at the Fermi level depends much on the projection."], "caution": "Some of these results are doubtful; see the notes after them.", "values": {"filled_shells": {"La 5d": {"electrons_per_atom": 3.0, "centre_eV": -2.02, "lower_mark_eV": -6.1, "upper_mark_eV": -0.3}, "La 4f": {"electrons_per_atom": 0.2, "centre_eV": -1.3, "lower_mark_eV": -5.3, "upper_mark_eV": -0.2}, "Ag 4d": {"electrons_per_atom": 9.8, "centre_eV": -4.81, "lower_mark_eV": -5.3, "upper_mark_eV": -4.4}, "Zn 3d": {"electrons_per_atom": 10.0, "centre_eV": -7.38, "lower_mark_eV": -7.8, "upper_mark_eV": -7.0}}, "states_at_the_fermi_level_per_eV_per_atom": 0.46, "mean_states_per_eV_per_atom_in_ranges_from_the_fermi_level": {"−1.5 to 0 eV": 0.49, "−0.3 to 0 eV": 0.54, "0 to 0.3 eV": 0.42, "0 to 1.5 eV": 0.59}, "shares_at_the_fermi_level_percent": {"La 5d": 51, "La 4f": 6, "Zn 3d": 1, "Ag 4d": 1, "the rest": 41}, "states_at_the_fermi_level_per_eV_per_atom_of_its_element": {"La 5d": 0.95, "La 4f": 0.11, "Ag 4d": 0.049, "Zn 3d": 0.01}}, "structure": {"cell": {"a": 5.484, "c": 27.422}, "sites": [["La", "3a", 0, 0, 0], ["La", "3a", 0, 0, 0.1272], ["La", "3a", 0, 0, 0.5075], ["Ag", "3a", 0, 0, 0.6292], ["Zn", "3a", 0, 0, 0.314], ["Zn", "3a", 0, 0, 0.8176], ["Zn", "9b", 0.166, 0.834, 0.9006], ["Zn", "9b", 0.1667, 0.8333, 0.3974]], "relaxed_in": "r²SCAN", "starting_structure": "a calculated one from the Alexandria database"}, "ground_state": {"method": "r²SCAN", "program": "our DFT code", "energy_above_hull_meV_per_atom": 108, "magnetic_order": "none"}, "notes_on_the_results": {"notes": ["Within 1.5 eV of the Fermi level the density of states, per eV and atom and averaged over about 0.1 eV, is highest (0.87) at the upper end of that range. Within 1.5 eV of the Fermi level it is lowest (0.33) at −1.45 eV.", "The rest of the states lies in shells that aren't named, such as most elements' outer s, or in no orbital, as between the atoms. At the Fermi level it is so large that the named shells are a poor description. Most metals' empty p shells aren't projected on, so their neighbours' counts and shares take in part of that weight."]}, "run_times": {"this_property": ["Our DFT code, r²SCAN single point with density of states (12 atoms, 8×8×8 k-mesh, 14×14×14 k-mesh for the density of states): 76 s on 16 vCPUs (AMD EPYC)."]}}